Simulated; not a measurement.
{"series": "added HF (1/2 for each (1×1) cell), on bare (110) faces of the class: compound semiconductor", "what_changes": "the material, and with it the slab's cell and thickness", "about": "These values are gathered from the members' own records, and the series may have further members that aren't given here. A pair of members is compared in the methods that have both. The methods disagree on it if two put it in opposite orders, each by more than any stated margin, and it's otherwise too close to tell if one is within that margin. Signs are counted likewise. A percentage is null where the mean size is within the margin. Agreement between methods doesn't show that they're right.", "quantities": [{"quantity": "the mean energy of HF(g) → HF(surface, split or whole), in eV", "methods_and_checks": ["r²SCAN+rVV10, on the lowest structures that a search on learned potentials and DFT's relaxations found. A mean or a change counts from the starting surface. RPBE, rev-vdW-DF2 and HSE06 are single points on the r²SCAN+rVV10 structures and lattice, and of those only rev-vdW-DF2 has dispersion. The cell keeps the untreated lattice, so a modified layer can be strained. Energies have no zero-point, thermal or spin–orbit terms, and none is a barrier. Against measurements, r²SCAN+rVV10 overbound atoms on metals by a mean 12% of their bonds (28% for halogens), where RPBE erred by 5%, and its shifts of levels were off by 38%. Both missed our marks. No binding energy was checked on a semiconductor."], "members": [{"member": "bare GaAs(110), at 2.2 per nm²", "note": "The added atoms lie on the surface, and break none of its back bonds. Still whole: 0 of the 3 HF.", "r²SCAN+rVV10": -1.06, "RPBE": -0.57, "rev-vdW-DF2": -0.83, "HSE06": -0.8}, {"member": "bare InP(110), at 2.0 per nm²", "note": "Back bonds broken in the cell: 2. Added atoms that lie beneath a neighbour: 3. Atoms other than H, N, O, S and halogens that lie over 1.2 Å from the starting places that they best match: 2 P (up to 2.3 Å). Still whole: 0 of the 3 HF.", "r²SCAN+rVV10": -1.19, "RPBE": -0.68, "rev-vdW-DF2": -0.97, "HSE06": -0.85}], "agreement": {"margin": 0.03, "all methods": {"on_each_member's_sign": {"agree": 2, "disagree": 0}, "on_each_pair's_order": {"agree": 1, "disagree": 0}}, "RPBE against r²SCAN+rVV10": {"on_each_member's_sign": {"agree": 2, "disagree": 0}, "on_each_pair's_order": {"agree": 1, "disagree": 0}, "mean_difference": 0.5, "mean_absolute_difference_as_percent_of_the_mean_size": 44.4, "mean_absolute_difference_in_changes_between_members_as_percent_of_their_mean_size": 15.4}, "rev-vdW-DF2 against r²SCAN+rVV10": {"on_each_member's_sign": {"agree": 2, "disagree": 0}, "on_each_pair's_order": {"agree": 1, "disagree": 0}, "mean_difference": 0.225, "mean_absolute_difference_as_percent_of_the_mean_size": 20.0, "mean_absolute_difference_in_changes_between_members_as_percent_of_their_mean_size": 7.7}, "HSE06 against r²SCAN+rVV10": {"on_each_member's_sign": {"agree": 2, "disagree": 0}, "on_each_pair's_order": {"agree": 1, "disagree": 0}, "mean_difference": 0.3, "mean_absolute_difference_as_percent_of_the_mean_size": 26.7, "mean_absolute_difference_in_changes_between_members_as_percent_of_their_mean_size": 61.5}}}, {"quantity": "the rise of the vacuum level over the slab's inside, in eV", "methods_and_checks": [{"for": ["bare GaAs(110), at 2.2 per nm²"], "about": "r²SCAN+rVV10, on the lowest structures that a search on learned potentials and DFT's relaxations found. A mean or a change counts from the starting surface. RPBE, rev-vdW-DF2 and HSE06 are single points on the r²SCAN+rVV10 structures and lattice, and of those only rev-vdW-DF2 has dispersion. The cell keeps the untreated lattice, so a modified layer can be strained. Energies have no zero-point, thermal or spin–orbit terms, and none is a barrier. Against measurements, r²SCAN+rVV10 overbound atoms on metals by a mean 12% of their bonds (28% for halogens), where RPBE erred by 5%, and its shifts of levels were off by 38%. Both missed our marks. No binding energy was checked on a semiconductor."}, {"for": ["bare InP(110), at 2.0 per nm²"], "about": "r²SCAN+rVV10, on the lowest structures that a search on learned potentials and DFT's relaxations found. A mean or a change counts from the starting surface. RPBE, rev-vdW-DF2 and HSE06 are single points on the r²SCAN+rVV10 structures and lattice, and of those only rev-vdW-DF2 has dispersion. The cell keeps the untreated lattice, so a modified layer can be strained. Energies have no zero-point, thermal or spin–orbit terms, and none is a barrier. Against measurements, r²SCAN+rVV10 overbound atoms on metals by a mean 12% of their bonds (28% for halogens), where RPBE erred by 5%, and its shifts of levels were off by 38%. Both missed our marks. No binding energy was checked on a semiconductor. A rebuilt layer's shift of levels depends on the structure that its search ended in, which all the methods share. In 76 such layers a second search moved it by a mean 22% (0.24 eV) in r²SCAN+rVV10, and by up to 2 eV, with a change of sign. It moved 78 plain overlayers' shifts by a mean 4%, and seven of those by 0.05 to 0.5 eV."}], "members": [{"member": "bare GaAs(110), at 2.2 per nm²", "r²SCAN+rVV10": 0.57, "RPBE": 0.6, "rev-vdW-DF2": 0.6, "HSE06": 0.61}, {"member": "bare InP(110), at 2.0 per nm²", "r²SCAN+rVV10": -0.17, "RPBE": -0.14, "rev-vdW-DF2": -0.16, "HSE06": -0.15}], "agreement": {"margin": 0.03, "all methods": {"on_each_member's_sign": {"agree": 2, "disagree": 0}, "on_each_pair's_order": {"agree": 1, "disagree": 0}}, "RPBE against r²SCAN+rVV10": {"on_each_member's_sign": {"agree": 2, "disagree": 0}, "on_each_pair's_order": {"agree": 1, "disagree": 0}, "mean_difference": 0.03, "mean_absolute_difference_as_percent_of_the_mean_size": 8.1, "mean_absolute_difference_in_changes_between_members_as_percent_of_their_mean_size": 0.0}, "rev-vdW-DF2 against r²SCAN+rVV10": {"on_each_member's_sign": {"agree": 2, "disagree": 0}, "on_each_pair's_order": {"agree": 1, "disagree": 0}, "mean_difference": 0.02, "mean_absolute_difference_as_percent_of_the_mean_size": 5.4, "mean_absolute_difference_in_changes_between_members_as_percent_of_their_mean_size": 2.7}, "HSE06 against r²SCAN+rVV10": {"on_each_member's_sign": {"agree": 2, "disagree": 0}, "on_each_pair's_order": {"agree": 1, "disagree": 0}, "mean_difference": 0.03, "mean_absolute_difference_as_percent_of_the_mean_size": 8.1, "mean_absolute_difference_in_changes_between_members_as_percent_of_their_mean_size": 2.7}}}]}